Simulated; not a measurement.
{"formula": "K2MnSe2S", "space_group": "P-1", "property": "band gap", "method": {"name": "HSE06, without phonons or spin–orbit coupling", "program": "dft", "known_error": "In our tests on 44 magnetic insulators of 3d metals, HSE06 missed the measured gap, mostly an edge of absorption, by 0.7 eV on average, and was usually too wide."}, "notes": ["Whether the gap is direct is judged in the zone of the magnetic cell, which is twice as large as the crystal's primitive cell and folds its bands.", "HSE06 can hold up moments and open a false gap in a compound that is really a metal, as many with one d electron or a mixed valence are.", "The remaining notes are on the crystal's structure and ground state.", "r²SCAN+rVV10 can choose the wrong magnetic order, or give one to a crystal that really has none."], "values": {"band_gap_eV": 0.91, "gap_type": "indirect", "least_direct_gap_eV": 0.97}, "structure": {"cell": {"a": 6.662, "b": 6.96, "c": 8.67, "alpha": 71.2, "beta": 70.95, "gamma": 67.11}, "sites": [["K", "2i", 0.0905, 0.1821, 0.1427], ["K", "2i", 0.3497, 0.5418, 0.3221], ["Mn", "2i", 0.3807, 0.0444, 0.6669], ["Se", "2i", 0.1583, 0.3633, 0.7343], ["Se", "2i", 0.3833, 0.8136, 0.9204], ["S", "2i", 0.2876, 0.9432, 0.488]], "relaxed_in": "r²SCAN+rVV10", "starting_structure": "a calculated one from the Open Quantum Materials Database"}, "ground_state": {"method": "r²SCAN+rVV10", "program": "dft", "energy_above_hull_meV_per_atom": 115, "band_gap_eV": 0.36, "magnetic_order": "antiferromagnetic"}, "run_times": {"this_property": ["HSE06 single point with band energies, 2 runs (24 atoms, 12 k-points, bands at 6 k-points, spin-polarised): 72 s to 2.3 min each on 32 vCPUs (Intel Xeon).", "PBEsol+U single point, 4 runs (24 atoms, 6 k-points, spin-polarised): 18 to 25 s each on 4 vCPUs (Intel Xeon), summing to 86 s.", "PBEsol+U search for the lowest filling of the orbitals (24 atoms, 6 k-points, spin-polarised, light settings): 46 s on 4 vCPUs (Intel Xeon).", "Together these used 2.0 vCPU-hours."]}}